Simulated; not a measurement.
{"formula": "C9H18F3O3STe2", "space_group": "P-1", "property": "electric field gradients and quadrupole couplings", "method": {"name": "r²SCAN+rVV10", "program": "dft", "known_error": "In our tests on 74 crystals, 83 quadrupole couplings of various elements lay typically 10% from the measured ones, and within 25% four times in five, though small ones can be far off."}, "notes": ["The gradients are for atoms at rest. Vzz is the tensor's principal value of largest size. A coupling is the size of eQVzz/h, for the isotope's tabulated quadrupole moment Q (Stone, IAEA, INDC(NDS)-0833, 2021). A site's number counts its element's sites in the structure's order.", "Spin–orbit coupling is left out, which can move the gradients at and beside Te. In our tests it moved some heavy elements' by next to nothing, and Bi's in Bi₂Se₃ by over half.", "Our tests had no ²H. Where water or a CH₃, NH₃ or NH₄ group turns, a measured coupling is an average, and can be far smaller."], "caution": "Some of these results are doubtful; see the notes after them.", "values": {"sites": {"C1": {"Vzz_1e21_V_per_m2": -4.05, "asymmetry": 0.01}, "C2": {"Vzz_1e21_V_per_m2": 0.57, "asymmetry": 0.61}, "C3": {"Vzz_1e21_V_per_m2": 0.43, "asymmetry": 0.17}, "C4": {"Vzz_1e21_V_per_m2": 0.65, "asymmetry": 0.39}, "C5": {"Vzz_1e21_V_per_m2": 3.09, "asymmetry": 0.19}, "C6": {"Vzz_1e21_V_per_m2": 0.85, "asymmetry": 0.59}, "C7": {"Vzz_1e21_V_per_m2": 0.82, "asymmetry": 0.65}, "C8": {"Vzz_1e21_V_per_m2": 2.99, "asymmetry": 0.19}, "C9": {"Vzz_1e21_V_per_m2": 0.71, "asymmetry": 0.24}, "H1": {"Vzz_1e21_V_per_m2": 2.75, "asymmetry": 0.03, "isotope": "2H", "quadrupole_coupling_size_MHz": 0.19, "highest_NQR_line_MHz": 0.144}, "H2": {"Vzz_1e21_V_per_m2": 2.78, "asymmetry": 0.03, "isotope": "2H", "quadrupole_coupling_size_MHz": 0.192, "highest_NQR_line_MHz": 0.145}, "H3": {"Vzz_1e21_V_per_m2": 2.75, "asymmetry": 0.03, "isotope": "2H", "quadrupole_coupling_size_MHz": 0.19, "highest_NQR_line_MHz": 0.144}, "H4": {"Vzz_1e21_V_per_m2": 2.79, "asymmetry": 0.02, "isotope": "2H", "quadrupole_coupling_size_MHz": 0.193, "highest_NQR_line_MHz": 0.146}, "H5": {"Vzz_1e21_V_per_m2": 2.78, "asymmetry": 0.03, "isotope": "2H", "quadrupole_coupling_size_MHz": 0.192, "highest_NQR_line_MHz": 0.145}, "H6": {"Vzz_1e21_V_per_m2": 2.81, "asymmetry": 0.03, "isotope": "2H", "quadrupole_coupling_size_MHz": 0.194, "highest_NQR_line_MHz": 0.147}, "H7": {"Vzz_1e21_V_per_m2": 2.83, "asymmetry": 0.03, "isotope": "2H", "quadrupole_coupling_size_MHz": 0.195, "highest_NQR_line_MHz": 0.148}, "H8": {"Vzz_1e21_V_per_m2": 2.76, "asymmetry": 0.02, "isotope": "2H", "quadrupole_coupling_size_MHz": 0.191, "highest_NQR_line_MHz": 0.144}, "H9": {"Vzz_1e21_V_per_m2": 2.72, "asymmetry": 0.02, "isotope": "2H", "quadrupole_coupling_size_MHz": 0.188, "highest_NQR_line_MHz": 0.142}, "H10": {"Vzz_1e21_V_per_m2": 2.65, "asymmetry": 0.02, "isotope": "2H", "quadrupole_coupling_size_MHz": 0.183, "highest_NQR_line_MHz": 0.139}, "H11": {"Vzz_1e21_V_per_m2": 2.8, "asymmetry": 0.03, "isotope": "2H", "quadrupole_coupling_size_MHz": 0.194, "highest_NQR_line_MHz": 0.147}, "H12": {"Vzz_1e21_V_per_m2": 2.83, "asymmetry": 0.03, "isotope": "2H", "quadrupole_coupling_size_MHz": 0.196, "highest_NQR_line_MHz": 0.148}, "H13": {"Vzz_1e21_V_per_m2": 2.83, "asymmetry": 0.03, "isotope": "2H", "quadrupole_coupling_size_MHz": 0.196, "highest_NQR_line_MHz": 0.148}, "H14": {"Vzz_1e21_V_per_m2": 2.75, "asymmetry": 0.04, "isotope": "2H", "quadrupole_coupling_size_MHz": 0.19, "highest_NQR_line_MHz": 0.144}, "H15": {"Vzz_1e21_V_per_m2": 2.66, "asymmetry": 0.02, "isotope": "2H", "quadrupole_coupling_size_MHz": 0.184, "highest_NQR_line_MHz": 0.139}, "H16": {"Vzz_1e21_V_per_m2": 2.76, "asymmetry": 0.04, "isotope": "2H", "quadrupole_coupling_size_MHz": 0.191, "highest_NQR_line_MHz": 0.145}, "H17": {"Vzz_1e21_V_per_m2": 2.86, "asymmetry": 0.03, "isotope": "2H", "quadrupole_coupling_size_MHz": 0.197, "highest_NQR_line_MHz": 0.15}, "H18": {"Vzz_1e21_V_per_m2": 2.67, "asymmetry": 0.02, "isotope": "2H", "quadrupole_coupling_size_MHz": 0.185, "highest_NQR_line_MHz": 0.139}, "O1": {"Vzz_1e21_V_per_m2": 11.8, "asymmetry": 0.28, "Vzz_axis": "towards a neighbouring S", "isotope": "17O", "quadrupole_coupling_size_MHz": 7.31, "highest_NQR_line_MHz": 2.16}, "O2": {"Vzz_1e21_V_per_m2": 11.8, "asymmetry": 0.26, "Vzz_axis": "towards a neighbouring S", "isotope": "17O", "quadrupole_coupling_size_MHz": 7.31, "highest_NQR_line_MHz": 2.16}, "O3": {"Vzz_1e21_V_per_m2": 11.8, "asymmetry": 0.3, "Vzz_axis": "towards a neighbouring S", "isotope": "17O", "quadrupole_coupling_size_MHz": 7.33, "highest_NQR_line_MHz": 2.16}, "Te1": {"Vzz_1e21_V_per_m2": 39.6, "asymmetry": 0.73}, "Te2": {"Vzz_1e21_V_per_m2": 37.1, "asymmetry": 0.92}, "S": {"Vzz_1e21_V_per_m2": 2.61, "asymmetry": 0.09, "isotope": "33S", "quadrupole_coupling_size_MHz": 4.38, "highest_NQR_line_MHz": 2.19}, "F1": {"Vzz_1e21_V_per_m2": 27.2, "asymmetry": 0.01}, "F2": {"Vzz_1e21_V_per_m2": 27.3, "asymmetry": 0.01}, "F3": {"Vzz_1e21_V_per_m2": 27.1, "asymmetry": 0.01}}}, "structure": {"cell": {"a": 7.878, "b": 9.47, "c": 10.647, "alpha": 84.9, "beta": 88.17, "gamma": 69.09}, "sites": [["C", "2i", 0.0046, 0.3231, 0.3785], ["C", "2i", 0.203, 0.0385, 0.8884], ["C", "2i", 0.2533, 0.8941, 0.3191], ["C", "2i", 0.3068, 0.0361, 0.6643], ["C", "2i", 0.3608, 0.6157, 0.278], ["C", "2i", 0.3647, 0.978, 0.8009], ["C", "2i", 0.4101, 0.7423, 0.3272], ["C", "2i", 0.4466, 0.8051, 0.8079], ["C", "2i", 0.4743, 0.6953, 0.4637], ["H", "2i", 0.0987, 0.991, 0.8707], ["H", "2i", 0.1348, 0.8839, 0.37], ["H", "2i", 0.1431, 0.1618, 0.8722], ["H", "2i", 0.2117, 0.9375, 0.2219], ["H", "2i", 0.2076, 0.9898, 0.6338], ["H", "2i", 0.2404, 0.0115, 0.9879], ["H", "2i", 0.2906, 0.9796, 0.3618], ["H", "2i", 0.2441, 0.1597, 0.6559], ["H", "2i", 0.2442, 0.6003, 0.3271], ["H", "2i", 0.3468, 0.7544, 0.7879], ["H", "2i", 0.3656, 0.6807, 0.5235], ["H", "2i", 0.4089, 0.4102, 0.529], ["H", "2i", 0.4224, 1.0034, 0.5999], ["H", "2i", 0.4381, 0.2342, 0.2562], ["H", "2i", 0.4705, 1.0209, 0.8258], ["H", "2i", 0.4757, 0.5089, 0.2833], ["H", "2i", 0.4863, 0.217, 0.4998], ["H", "2i", 0.475, 0.2466, 0.7285], ["O", "2i", -0.004, 0.5547, 0.2241], ["O", "2i", 0.0902, 0.3036, 0.1419], ["O", "2i", 0.2285, 0.5641, 0.8028], ["Te", "2i", 0.2687, 0.6567, 0.0839], ["Te", "2i", 0.4334, 0.3008, 0.0111], ["S", "2i", 0.0387, 0.585, 0.7834], ["F", "2i", 0.0329, 0.8049, 0.6116], ["F", "2i", 0.0979, 0.5861, 0.5375], ["F", "2i", 0.1793, 0.2873, 0.4098]], "relaxed_in": "r²SCAN+rVV10", "starting_structure": "a measured one from the Crystallography Open Database"}, "ground_state": {"method": "r²SCAN+rVV10", "program": "dft", "energy_above_hull_meV_per_atom": 188, "magnetic_order": "none"}, "notes_on_the_results": {"notes": ["By Löwdin's projections, O1's p orbital along the axis of Vzz holds 1.47 electrons, and the two across it 1.76 each on average; O2's p orbital along the axis of Vzz holds 1.47 electrons, and the two across it 1.76 each on average; O3's p orbital along the axis of Vzz holds 1.47 electrons, and the two across it 1.77 each on average. These counts move charge from anions to cations, so they compare only between sites with like neighbours, and to about 0.03 electron. In our tests such counts followed large changes of a gradient, but not always those of about 10%.", "Where the asymmetry is near 1, Vzz's sign and axis say little.", "The remaining notes are on the crystal's structure and ground state.", "Its volume ends 5% smaller than in the measured structure from which it began. The calculation leaves out thermal and zero-point expansion.", "In our tests on crystals of molecules, so narrow a gap in r²SCAN+rVV10 was typically 25 to 40% narrower than HSE06's, which may itself be too narrow."]}, "run_times": {"this_property": ["r²SCAN+rVV10 single point with electric field gradients (72 atoms, 60 k-points): 51 s on 16 vCPUs (Intel Xeon).", "r²SCAN+rVV10 single point (72 atoms, 60 k-points): 68 s on 16 vCPUs (Intel Xeon).", "Together these used 32 vCPU-minutes."]}}